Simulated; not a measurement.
{"formula": "Rb6AuH3Cl2", "space_group": "C2/m", "property": "electric field gradients and quadrupole couplings", "method": {"name": "r²SCAN+rVV10", "program": "dft", "known_error": "These runs use's own PAW data, which differ from the ground state's."}, "notes": ["The gradients are for atoms at rest. Vzz is the tensor's principal value of largest size. A coupling is the size of eQVzz/h, for the isotope's tabulated quadrupole moment Q (Stone, IAEA, INDC(NDS)-0833, 2021). A site's number counts its element's sites in the structure's order.", "Spin–orbit coupling is left out, which can move the gradients at and beside Au. In our tests it moved some heavy elements' by next to nothing, and Bi's in Bi₂Se₃ by over half.", "Our tests had no ²H.", "The remaining notes are on the crystal's structure and ground state.", "In our tests on compounds of Rh, Ir, Pd, Pt or Au with oxygen or a halogen, the gap in r²SCAN+rVV10 was typically 30 to 50% narrower than HSE06's, which may itself be too wide."], "caution": "Some of these results are doubtful; see the notes after them.", "structure": {"cell": {"a": 19.554, "b": 4.433, "c": 9.015, "beta": 103.79}, "sites": [["Rb", "4i", 0.1625, 0, 0.5957], ["Rb", "4i", 0.1751, 0, 0.0744], ["Rb", "4i", 0.495, 0, 0.2754], ["Au", "2a", 0, 0, 0], ["H", "2c", 0, 0, 0.5], ["H", "4i", 0.3327, 0, 0.1691], ["Cl", "4i", 0.3335, 0, 0.6653]], "relaxed_in": "r²SCAN+rVV10", "starting_structure": "a calculated one from the Alexandria database"}, "values": {"sites": {"Rb1": {"Vzz_1e21_V_per_m2": 0.48, "asymmetry": 0.8, "isotope": "87Rb", "quadrupole_coupling_size_MHz": 1.56, "highest_NQR_line_MHz": 0.86}, "Rb2": {"Vzz_1e21_V_per_m2": -0.46, "asymmetry": 0.09, "isotope": "87Rb", "quadrupole_coupling_size_MHz": 1.47, "highest_NQR_line_MHz": 0.735}, "Rb3": {"Vzz_1e21_V_per_m2": 0.46, "asymmetry": 0.14, "isotope": "87Rb", "quadrupole_coupling_size_MHz": 1.5, "highest_NQR_line_MHz": 0.752}, "Au": {"Vzz_1e21_V_per_m2": 2.93, "asymmetry": 0.67, "Vzz_axis": "at 59° to its shortest bond (to Rb)", "isotope": "197Au", "quadrupole_coupling_size_MHz": 38.8, "highest_NQR_line_MHz": 20.8}, "H1": {"Vzz_1e21_V_per_m2": 0.024, "asymmetry": 0.9, "isotope": "2H", "quadrupole_coupling_size_MHz": 0.0017, "highest_NQR_line_MHz": 0.0016}, "H2": {"Vzz_1e21_V_per_m2": -0.016, "asymmetry": 0.77, "isotope": "2H", "quadrupole_coupling_size_MHz": 0.0011, "highest_NQR_line_MHz": 0.0011}, "Cl": {"Vzz_1e21_V_per_m2": 0.85, "asymmetry": 0.01, "isotope": "35Cl", "quadrupole_coupling_size_MHz": 1.67, "highest_NQR_line_MHz": 0.835}}}, "ground_state": {"method": "r²SCAN+rVV10", "program": "dft", "energy_above_hull_meV_per_atom": 37, "magnetic_order": "none"}, "notes_on_the_results": {"notes": ["By Löwdin's projections in the DFT code, Au's d orbitals hold 9.96 electrons, and dxy + dx²−y² − (dxz + dyz)/2 − dz² is 0.00, with z along the axis of Vzz. These counts move charge from anions to cations, so they compare only between sites with like neighbours, and to about 0.03 electron. A positive imbalance makes Vzz more positive, but uneven p orbitals, which aren't counted, often outweigh it.", "The gradient at Au is less sure than the known error says. Those of linear gold(I) were 11 to 38% too small, and those of square-planar gold(III) up to 1.9 mm/s off, most of all where the measured one is near zero.", "Where the asymmetry is near 1, Vzz's sign and axis say little."]}, "run_times": {"this_property": ["r²SCAN+rVV10 single point with electric field gradients (12 atoms, 108 k-points): 13 s on 4 vCPUs (Intel Xeon).", "r²SCAN+rVV10 single point (12 atoms, 108 k-points): 14 s on 16 vCPUs (Intel Xeon).", "Together these used 4.6 vCPU-minutes."]}}